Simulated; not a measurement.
{"formula": "Ti6CoSe2", "space_group": "P-62m", "property": "Bader charges", "method": {"name": "r²SCAN, with Bader's analysis of the density", "program": "our DFT code", "known_error": "In our tests on over 100 crystals, our DFT code's and VASP's mean charges of an element differed by 0.01 e in the median, and by about 0.3 e at most, in perchlorates, where our DFT code's match a calculation with all the electrons."}, "notes": ["Sites are numbered by element in the order of the structure's list, and are given only where an element's atoms differ by 0.05 e or more.", "A Bader charge is not an oxidation state: in a salt it's usually smaller, and in an alloy it also counts how the atoms share the space.", "Our own script averages the atoms' charges, and gives any maximum of the density on a bond between two like atoms of a non-metal or metalloid to those atoms.", "Electrons between the atoms, as in an electride, count as an atom's unless the density has a maximum there."], "structure": {"cell": {"a": 6.917, "c": 3.346}, "sites": [["Ti", "3f", 0.4124, 0, 0], ["Ti", "3g", 0.7536, 0, 0.5], ["Co", "1a", 0, 0, 0], ["Se", "2d", "1/3", "2/3", 0.5]], "relaxed_in": "r²SCAN", "starting_structure": "a calculated one from the Open Quantum Materials Database"}, "values": {"mean_charges_e": {"Ti": 0.96, "Co": -2.29, "Se": -1.73}, "charges_of_unlike_sites_e": {"Ti1": 0.93, "Ti2": 0.98}, "mean_basin_volumes_Å3": {"Ti": 12.2, "Co": 20.4, "Se": 22.5}}, "ground_state": {"method": "r²SCAN", "program": "our DFT code", "energy_above_hull_meV_per_atom": 8, "magnetic_order": "none"}, "run_times": {"this_property": ["Our DFT code, r²SCAN single point with Bader charges (9 atoms, 735 k-points): 45 s on 4 vCPUs (AMD EPYC)."]}}